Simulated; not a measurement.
{"material": "amorphous Be₀.₅Hf₀.₅O₁.₂₉N₀.₁₄ on 4H-SiC", "family": "amorphous insulators on GaN and silicon carbide", "design": {"channel": "4H-SiC", "host": "Be", "guest": "Hf", "share": 0.5, "nitrogen": 0.1}, "what": "one cell of amorphous Be₀.₅Hf₀.₅O₁.₂₉N₀.₁₄", "formula": "Be24Hf24N6O63", "method": "Quenched from the melt with the learned potential PET-MAD, which also gave the vibrations, and relaxed with its cell in r²SCAN (our DFT code). The gap with vibrations is from one snapshot, so its difference from the gap at rest is noisy. A gap is at Γ. It passes over one filled level for every 20 anions, and up to as many empty ones that are spread over fewer than ten atoms. The optical permittivity is from r²SCAN in VASP.", "check_against_measurements": {"summary": "Barriers for holes were compared with 18 photoemission values from three groups, mostly of simple oxides on GaN. A change of insulator within one group's values was 0.63 eV off, against 1.03 eV for predicting no change, but among the metal oxides alone it was hardly better than predicting no change. Barriers for electrons failed the same check (1.6 eV off, no better than no change), and oxynitrides, the interface's own dipole and the other properties are unchecked.", "properties": {"barrier for holes": {"bar": "missed, with an error in a change of 0.63 eV, where 0.5 was allowed and predicting no change gives 1.03", "least_change_taken_as_resolved": "0.65 eV"}}, "failed": {"barrier for electrons": "an error in a change of 1.63 eV, against a bar of 0.50 and 1.60 for predicting no change"}}, "known_limit": "Against 12 measured cases on GaN and SiC, ten of this method's conduction edges were within about 0.8 eV, as often high as low. MgO's was about 3 eV too low, and that of an oxide of Al and Ti 1.5 eV too high. So a change in the barrier for electrons between insulators was no better than predicting none.", "caveats": ["By our own rule, a cell is partly crystallised if its cations' strongest Bragg peak is over half a perfect crystal's. Glassy ones have 0.15 to 0.4 of it, and some lie between.", "The hybrid's gaps of these glasses can miss those of real films by about 2 eV either way. Silica's is 9.9 eV against a measured 8.9 (Afanas'ev and Stesmans, 2000), and MgO's barriers on GaN are 2.3 eV for holes and 0.1 for electrons, against a measured 1.2 and 2.8 (Supardan and colleagues, 2019)."], "quench_ps": 14.1, "partly_crystallised": false, "density_g_cm3": 7.248, "optical_permittivity_zz": 3.988, "gap_ev": {"r2scan": 4.239, "hse06": 5.228, "dielectric_dependent_pbe0": 5.994, "dielectric_dependent_pbe0_with_vibrations": 5.612}, "cations": {"Be": {"anions_around": 3.625, "median_bond_angstrom": 1.621}, "Hf": {"anions_around": 6.417, "median_bond_angstrom": 2.129}}, "largest_force_left_ev_angstrom": 0.026, "structure_from_learned_potential": {"lattice_angstrom": [[10.862, 0.0, 0.0], [0.0, 10.862, 0.0], [0.0, 0.0, 10.862]], "sites_fractional": [["O", 0.5547, 0.7364, 0.8488], ["O", 0.417, 0.9599, 0.8766], ["O", 0.8577, 0.5674, 0.1748], ["O", 0.7127, 0.8245, 0.1599], ["N", 0.427, 0.2209, 0.2387], ["O", 0.4857, 0.4511, 0.2212], ["O", 0.514, 0.8905, 0.2913], ["Hf", 0.5855, 0.5503, 0.8393], ["Hf", 0.4288, 0.354, 0.0735], ["O", 0.2208, 0.7281, 0.9438], ["O", 0.653, 0.3784, 0.7748], ["N", 0.2834, 0.0739, 0.5855], ["O", 0.8803, 0.3265, 0.6478], ["O", 0.9566, 0.8178, 0.0502], ["Be", 0.7702, 0.2861, 0.3871], ["O", 0.4233, 0.2728, 0.5347], ["Hf", 0.8022, 0.4884, 0.5834], ["Be", 0.9999, 0.5821, 0.1195], ["Hf", 0.7616, 0.6808, 0.2755], ["Hf", 0.777, 0.329, 0.9256], ["O", 0.3376, 0.6439, 0.2319], ["Hf", 0.0623, 0.4104, 0.6785], ["Hf", 0.0532, 0.4057, 0.3852], ["Be", 0.294, 0.4689, 0.8589], ["Hf", 0.5485, 0.0711, 0.2627], ["Hf", 0.7896, 0.0104, 0.7738], ["Be", 0.6443, 0.0175, 0.5473], ["O", 0.4933, 0.5312, 0.9991], ["O", 0.4816, 0.1599, 0.7665], ["Be", 0.8749, 0.4187, 0.1991], ["Be", 0.909, 0.5237, 0.8879], ["Be", 0.4789, 0.6298, 0.5246], ["O", 0.1503, 0.9581, 0.7556], ["O", 0.1998, 0.247, 0.1435], ["Hf", 0.5048, 0.3444, 0.3669], ["Hf", 0.5768, 0.2694, 0.6559], ["Be", 0.9178, 0.7125, 0.743], ["O", 0.842, 0.1736, 0.4454], ["N", 0.0974, 0.2799, 0.5208], ["O", 0.0985, 0.6642, 0.1807], ["Hf", 0.5515, 0.0972, 0.9496], ["O", 0.7258, 0.1549, 0.8708], ["Be", 0.3195, 0.5299, 0.678], ["N", 0.2711, 0.4515, 0.0036], ["O", 0.252, 0.0802, 0.3008], ["Be", 0.6727, 0.8113, 0.8528], ["O", 0.5653, 0.737, 0.4919], ["O", 0.4626, 0.0244, 0.1029], ["O", 0.1828, 0.9168, 0.1094], ["Hf", 0.0449, 0.8443, 0.2096], ["Be", 0.6985, 0.2414, 0.1481], ["Be", 0.2886, 0.4931, 0.4419], ["Be", 0.8405, 0.1941, 0.5938], ["O", 0.9205, 0.9934, 0.9114], ["O", 0.369, 0.8441, 0.4837], ["O", 0.1654, 0.7993, 0.3521], ["O", 0.6491, 0.927, 0.668], ["Hf", 0.0983, 0.1248, 0.622], ["O", 0.9221, 0.7804, 0.3474], ["O", 0.815, 0.3182, 0.1079], ["Be", 0.5561, 0.7945, 0.1811], ["Hf", 0.1061, 0.3673, 0.0271], ["O", 0.253, 0.4447, 0.5811], ["O", 0.667, 0.9359, 0.9264], ["O", 0.1724, 0.567, 0.3886], ["O", 0.183, 0.5283, 0.7842], ["Be", 0.2575, 0.3128, 0.5187], ["Be", 0.4782, 0.8378, 0.9277], ["O", 0.7606, 0.5154, 0.9239], ["O", 0.795, 0.7933, 0.7839], ["O", 0.3765, 0.1941, 0.9676], ["O", 0.9611, 0.3563, 0.8938], ["O", 0.9179, 0.5565, 0.7458], ["Hf", 0.2829, 0.0786, 0.1041], ["O", 0.9152, 0.7617, 0.5998], ["Be", 0.1201, 0.6388, 0.88], ["O", 0.6592, 0.2509, 0.2931], ["Hf", 0.3019, 0.092, 0.8021], ["O", 0.702, 0.1407, 0.6265], ["O", 0.7353, 0.928, 0.46], ["Hf", 0.0368, 0.6965, 0.4758], ["O", 0.5804, 0.6627, 0.2517], ["O", 0.2668, 0.3499, 0.3714], ["O", 0.4129, 0.4706, 0.7778], ["Hf", 0.09, 0.9016, 0.9354], ["O", 0.9186, 0.0818, 0.6615], ["Hf", 0.2361, 0.9595, 0.4347], ["O", 0.4367, 0.5285, 0.4278], ["O", 0.6853, 0.0912, 0.1255], ["Be", 0.1189, 0.8285, 0.7067], ["O", 0.4651, 0.7847, 0.0601], ["Hf", 0.72, 0.7711, 0.5888], ["O", 0.1671, 0.2385, 0.7573], ["O", 0.1796, 0.072, 0.9477], ["N", 0.9244, 0.0001, 0.2206], ["O", 0.5984, 0.2828, 0.0249], ["O", 0.6742, 0.6002, 0.669], ["O", 0.058, 0.9912, 0.48], ["Be", 0.4106, 0.1254, 0.53], ["Be", 0.2035, 0.6608, 0.2808], ["Hf", 0.3448, 0.6453, 0.0516], ["Be", 0.4642, 0.5834, 0.2822], ["O", 0.0332, 0.4278, 0.1816], ["Be", 0.4928, 0.833, 0.4179], ["O", 0.5279, 0.0712, 0.4656], ["N", 0.993, 0.5159, 0.5269], ["Hf", 0.8159, 0.9521, 0.075], ["O", 0.7728, 0.6202, 0.4509], ["O", 0.6639, 0.3646, 0.4997], ["O", 0.045, 0.755, 0.8057], ["Hf", 0.8906, 0.0048, 0.3996], ["Be", 0.3108, 0.7563, 0.576], ["O", 0.0234, 0.5618, 0.974], ["O", 0.1695, 0.7714, 0.5906], ["Be", 0.2767, 0.2362, 0.2777], ["O", 0.3797, 0.6481, 0.6248], ["O", 0.8703, 0.3826, 0.343]]}, "structure_after_r2scan": {"lattice_angstrom": [[10.645, 0.028, -0.186], [0.028, 10.931, 0.003], [-0.186, 0.003, 11.013]], "sites_fractional": [["O", 0.5494, 0.7401, 0.8481], ["O", 0.4166, 0.9605, 0.8794], ["O", 0.8542, 0.5674, 0.1777], ["O", 0.7099, 0.8292, 0.1628], ["N", 0.427, 0.2199, 0.236], ["O", 0.4889, 0.4504, 0.2251], ["O", 0.5069, 0.8916, 0.2904], ["Hf", 0.5818, 0.556, 0.841], ["Hf", 0.429, 0.3526, 0.0773], ["O", 0.2201, 0.7235, 0.9485], ["O", 0.6487, 0.3829, 0.778], ["N", 0.2828, 0.0685, 0.5891], ["O", 0.8817, 0.3253, 0.6401], ["O", 0.9536, 0.8175, 0.0504], ["Be", 0.7887, 0.2708, 0.3704], ["O", 0.4176, 0.2697, 0.538], ["Hf", 0.7963, 0.4876, 0.5782], ["Be", 0.9963, 0.5827, 0.121], ["Hf", 0.7614, 0.6827, 0.2753], ["Hf", 0.7711, 0.3323, 0.931], ["O", 0.3383, 0.6427, 0.2349], ["Hf", 0.064, 0.4088, 0.6737], ["Hf", 0.0605, 0.4095, 0.3853], ["Be", 0.2885, 0.471, 0.8603], ["Hf", 0.5493, 0.0707, 0.2619], ["Hf", 0.7883, 0.0188, 0.7733], ["Be", 0.6399, 0.0197, 0.5464], ["O", 0.4982, 0.5317, 0.9993], ["O", 0.4794, 0.1608, 0.7693], ["Be", 0.8768, 0.4201, 0.1997], ["Be", 0.9045, 0.5224, 0.8839], ["Be", 0.5131, 0.6221, 0.5433], ["O", 0.1548, 0.9489, 0.7592], ["O", 0.1959, 0.25, 0.1424], ["Hf", 0.5045, 0.3438, 0.37], ["Hf", 0.5744, 0.2705, 0.6608], ["Be", 0.9145, 0.7092, 0.7406], ["O", 0.8482, 0.1659, 0.4457], ["N", 0.1053, 0.2817, 0.5152], ["O", 0.0946, 0.6648, 0.1861], ["Hf", 0.5499, 0.0984, 0.9524], ["O", 0.7238, 0.1601, 0.8694], ["Be", 0.3351, 0.5287, 0.673], ["N", 0.2716, 0.4534, 0.0053], ["O", 0.2508, 0.0825, 0.3005], ["Be", 0.6658, 0.8187, 0.8384], ["O", 0.5698, 0.7385, 0.4828], ["O", 0.4619, 0.0244, 0.1028], ["O", 0.1833, 0.9179, 0.1094], ["Hf", 0.048, 0.8454, 0.2079], ["Be", 0.7, 0.2404, 0.148], ["Be", 0.2991, 0.5014, 0.4472], ["Be", 0.8388, 0.192, 0.5904], ["O", 0.9194, 0.9923, 0.9107], ["O", 0.3716, 0.8442, 0.488], ["O", 0.1677, 0.8004, 0.3546], ["O", 0.6459, 0.9295, 0.6666], ["Hf", 0.0969, 0.1281, 0.6126], ["O", 0.9209, 0.7876, 0.349], ["O", 0.817, 0.3186, 0.1112], ["Be", 0.5535, 0.7974, 0.1824], ["Hf", 0.1024, 0.3732, 0.0289], ["O", 0.2602, 0.4486, 0.5806], ["O", 0.6678, 0.9382, 0.9199], ["O", 0.1785, 0.572, 0.3932], ["O", 0.1697, 0.5234, 0.7908], ["Be", 0.2655, 0.3173, 0.5164], ["Be", 0.4751, 0.8374, 0.9295], ["O", 0.7587, 0.5189, 0.924], ["O", 0.7889, 0.7862, 0.7768], ["O", 0.374, 0.195, 0.969], ["O", 0.9548, 0.3575, 0.8966], ["O", 0.9063, 0.5547, 0.7413], ["Hf", 0.2798, 0.0817, 0.104], ["O", 0.9174, 0.7601, 0.5989], ["Be", 0.115, 0.6365, 0.8833], ["O", 0.6642, 0.2461, 0.2929], ["Hf", 0.2984, 0.0884, 0.8016], ["O", 0.6999, 0.1423, 0.6246], ["O", 0.7305, 0.9316, 0.4617], ["Hf", 0.0399, 0.6961, 0.4773], ["O", 0.5784, 0.6648, 0.2499], ["O", 0.2736, 0.3534, 0.3698], ["O", 0.4088, 0.4712, 0.7834], ["Hf", 0.0901, 0.8993, 0.9345], ["O", 0.9196, 0.0816, 0.6632], ["Hf", 0.2402, 0.9618, 0.4342], ["O", 0.4481, 0.5274, 0.4325], ["O", 0.686, 0.0926, 0.1215], ["Be", 0.122, 0.8212, 0.7095], ["O", 0.4654, 0.7853, 0.0595], ["Hf", 0.7211, 0.7771, 0.5856], ["O", 0.1617, 0.2364, 0.752], ["O", 0.1768, 0.0699, 0.946], ["N", 0.9247, 0.9993, 0.2195], ["O", 0.5985, 0.2837, 0.0276], ["O", 0.6481, 0.5976, 0.6488], ["O", 0.0596, 0.9874, 0.4797], ["Be", 0.4082, 0.1245, 0.5335], ["Be", 0.2052, 0.6629, 0.2851], ["Hf", 0.3488, 0.6426, 0.0572], ["Be", 0.4671, 0.5824, 0.2893], ["O", 0.0348, 0.4331, 0.1825], ["Be", 0.489, 0.83, 0.4134], ["O", 0.5213, 0.0723, 0.4633], ["N", 0.9954, 0.5151, 0.5249], ["Hf", 0.8134, 0.95, 0.0717], ["O", 0.7761, 0.6196, 0.4476], ["O", 0.6525, 0.3672, 0.5083], ["O", 0.043, 0.7511, 0.8061], ["Hf", 0.8906, 0.9949, 0.3953], ["Be", 0.32, 0.7528, 0.5777], ["O", 0.0178, 0.5635, 0.9763], ["O", 0.175, 0.7626, 0.5969], ["Be", 0.2768, 0.2366, 0.2763], ["O", 0.3946, 0.6458, 0.6254], ["O", 0.8746, 0.3783, 0.3401]]}, "run_times": ["r²SCAN and HSE06 on the channel's crystal in our DFT code (8 atoms): 8 s on 16 vCPUs (Intel Xeon).", "melt, quench and vibrations of the glass with PET-MAD, 6 runs (117 atoms): 2,008 to 2,180 s each on 4 vCPUs (AMD EPYC, Intel Xeon).", "r²SCAN relaxation of the glass in our DFT code, 6 runs (117 atoms): 238 to 533 s each on 16 vCPUs (Intel Xeon).", "levels of the glass in our DFT code, once with HSE06 and twice with dielectric-dependent PBE0, 6 runs (117 atoms): 568 to 757 s each on 16 vCPUs (Intel Xeon).", "melt and quench of the insulator on the channel with PET-MAD, 10 runs (291 atoms): 993 to 1,577 s each on 16 vCPUs (AMD EPYC).", "r²SCAN relaxation of the stack in our DFT code, 10 runs (387 atoms): 249 to 673 s each on 16 vCPUs (Intel Xeon)."]}